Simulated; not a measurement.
{"material": "amorphous Zr₀.₈Sc₀.₂O₁.₁₆N₀.₅ on GaN", "family": "amorphous insulators on GaN and silicon carbide", "design": {"channel": "GaN", "host": "Zr", "guest": "Sc", "share": 0.2, "nitrogen": 0.3}, "what": "one periodic stack of amorphous Zr₀.₈Sc₀.₂O₁.₁₆N₀.₅ and GaN(0001), with two interfaces", "formula": "Ga120Sc8Zr32H18N142O52", "method": "Quenched from the melt with the learned potential PET-MAD, and partly relaxed in r²SCAN with the channel's inner planes held. The barriers use this stack's line-up, HSE06 edges for the channel, and dielectric-dependent PBE0 edges for the vibrating glass. The channel is two mirrored halves, whose backs are capped with hydrogen and face each other across a gap.", "check_against_measurements": {"summary": "Barriers for holes were compared with 18 photoemission values from three groups, mostly of simple oxides on GaN. A change of insulator within one group's values was 0.63 eV off, against 1.03 eV for predicting no change, but among the metal oxides alone it was hardly better than predicting no change. Barriers for electrons failed the same check (1.6 eV off, no better than no change), and oxynitrides, the interface's own dipole and the other properties are unchecked.", "properties": {"barrier for holes": {"bar": "missed, with an error in a change of 0.63 eV, where 0.5 was allowed and predicting no change gives 1.03", "least_change_taken_as_resolved": "0.65 eV"}}, "failed": {"barrier for electrons": "an error in a change of 1.63 eV, against a bar of 0.50 and 1.60 for predicting no change"}}, "known_limit": "Against 12 measured cases on GaN and SiC, ten of this method's conduction edges were within about 0.8 eV, as often high as low. MgO's was about 3 eV too low, and that of an oxide of Al and Ti 1.5 eV too high. So a change in the barrier for electrons between insulators was no better than predicting none.", "caveats": ["By our own rule, a cell is partly crystallised if its cations' strongest Bragg peak is over half a perfect crystal's. Glassy ones have 0.15 to 0.4 of it, and some lie between.", "The hybrid's gaps of these glasses can miss those of real films by about 2 eV either way. Silica's is 9.9 eV against a measured 8.9 (Afanas'ev and Stesmans, 2000), and MgO's barriers on GaN are 2.3 eV for holes and 0.1 for electrons, against a measured 1.2 and 2.8 (Supardan and colleagues, 2019)."], "against_photoemission": "This very pair wasn't compared. In the check's ZrO₂ on GaN, the insulator's conduction edge over the channel's valence edge is 0.32 eV below one group's measured value, and the barrier for holes is 0.75 eV above one group's measured value. Nitrogen moves the valence edge, and this design may miss by another amount.", "quench_ps": 13.8, "partly_crystallised": false, "strongest_bragg_peak_of_the_cations": 0.259, "barriers_ev": {"electrons": 1.192, "holes": -0.495}, "r2scan_gap_at_one_k_point_ev": 1.496, "largest_force_left_ev_angstrom": 0.098, "structure_from_learned_potential": {"lattice_angstrom": [[9.567, 5.524, 0.0], [-9.567, 5.524, 0.0], [0.0, 0.0, 44.993]], "sites_fractional": [["Ga", 0.0033, 0.5013, 0.6234], ["Ga", 0.1696, 0.8376, 0.625], ["Ga", 0.0111, 0.0118, 0.6236], ["Ga", 0.172, 0.3397, 0.623], ["Ga", 0.3404, 0.6777, 0.6198], ["Ga", 0.3387, 0.1723, 0.6232], ["Ga", 0.5025, 0.5067, 0.6226], ["Ga", 0.6729, 0.8378, 0.6225], ["Ga", 0.5077, 0.0089, 0.6251], ["Ga", 0.675, 0.344, 0.6244], ["Ga", 0.8424, 0.6751, 0.6245], ["Ga", 0.8372, 0.1713, 0.6215], ["N", 0.1675, 0.6714, 0.6095], ["N", 0.3387, 0.0035, 0.6109], ["N", 0.1757, 0.1752, 0.6085], ["N", 0.3372, 0.5076, 0.6082], ["N", 0.51, 0.8461, 0.6088], ["N", 0.5058, 0.3397, 0.61], ["N", 0.6732, 0.6713, 0.6093], ["N", 0.8409, 0.0048, 0.6093], ["N", 0.6695, 0.1742, 0.6099], ["N", 0.8389, 0.5071, 0.6095], ["N", 0.0073, 0.8419, 0.6097], ["N", 0.0042, 0.3366, 0.6084], ["Ga", 0.1657, 0.6671, 0.5658], ["Ga", 0.3339, 1.0, 0.5664], ["Ga", 0.1677, 0.1676, 0.5655], ["Ga", 0.3336, 0.5002, 0.5652], ["Ga", 0.5021, 0.8359, 0.5654], ["Ga", 0.5009, 0.3341, 0.5661], ["Ga", 0.6679, 0.6672, 0.5659], ["Ga", 0.8347, 0.0004, 0.5657], ["Ga", 0.6664, 0.1675, 0.566], ["Ga", 0.8339, 0.5009, 0.5661], ["Ga", 0.001, 0.8343, 0.5662], ["Ga", 0.0009, 0.3341, 0.5654], ["N", 0.0, 0.5, 0.5517], ["N", 0.1667, 0.8333, 0.5517], ["N", 0.0, 0.0, 0.5517], ["N", 0.1667, 0.3333, 0.5517], ["N", 0.3333, 0.6667, 0.5517], ["N", 0.3333, 0.1667, 0.5517], ["N", 0.5, 0.5, 0.5517], ["N", 0.6667, 0.8333, 0.5517], ["N", 0.5, 0.0, 0.5517], ["N", 0.6667, 0.3333, 0.5517], ["N", 0.8333, 0.6667, 0.5517], ["N", 0.8333, 0.1667, 0.5517], ["Ga", 0.0, 0.5, 0.5082], ["Ga", 0.1667, 0.8333, 0.5082], ["Ga", 0.0, 0.0, 0.5082], ["Ga", 0.1667, 0.3333, 0.5082], ["Ga", 0.3333, 0.6667, 0.5082], ["Ga", 0.3333, 0.1667, 0.5082], ["Ga", 0.5, 0.5, 0.5082], ["Ga", 0.6667, 0.8333, 0.5082], ["Ga", 0.5, 0.0, 0.5082], ["Ga", 0.6667, 0.3333, 0.5082], ["Ga", 0.8333, 0.6667, 0.5082], ["Ga", 0.8333, 0.1667, 0.5082], ["N", 0.1667, 0.6667, 0.4939], ["N", 0.3333, 1.0, 0.4939], ["N", 0.1667, 0.1667, 0.4939], ["N", 0.3333, 0.5, 0.4939], ["N", 0.5, 0.8333, 0.4939], ["N", 0.5, 0.3333, 0.4939], ["N", 0.6667, 0.6667, 0.4939], ["N", 0.8333, 1.0, 0.4939], ["N", 0.6667, 0.1667, 0.4939], ["N", 0.8333, 0.5, 0.4939], ["N", 0.0, 0.8333, 0.4939], ["N", 1.0, 0.3333, 0.4939], ["Ga", 0.1667, 0.6667, 0.4504], ["Ga", 0.3333, 1.0, 0.4504], ["Ga", 0.1667, 0.1667, 0.4504], ["Ga", 0.3333, 0.5, 0.4504], ["Ga", 0.5, 0.8333, 0.4504], ["Ga", 0.5, 0.3333, 0.4504], ["Ga", 0.6667, 0.6667, 0.4504], ["Ga", 0.8333, 1.0, 0.4504], ["Ga", 0.6667, 0.1667, 0.4504], ["Ga", 0.8333, 0.5, 0.4504], ["Ga", 0.0, 0.8333, 0.4504], ["Ga", 1.0, 0.3333, 0.4504], ["N", 0.0, 0.5, 0.4362], ["N", 0.1667, 0.8333, 0.4362], ["N", 0.0, 0.0, 0.4362], ["N", 0.1667, 0.3333, 0.4362], ["N", 0.3333, 0.6667, 0.4362], ["N", 0.3333, 0.1667, 0.4362], ["N", 0.5, 0.5, 0.4362], ["N", 0.6667, 0.8333, 0.4362], ["N", 0.5, 0.0, 0.4362], ["N", 0.6667, 0.3333, 0.4362], ["N", 0.8333, 0.6667, 0.4362], ["N", 0.8333, 0.1667, 0.4362], ["Ga", 0.0, 0.5, 0.3927], ["Ga", 0.1667, 0.8333, 0.3927], ["Ga", 0.0, 0.0, 0.3927], ["Ga", 0.1667, 0.3333, 0.3927], ["Ga", 0.3333, 0.6667, 0.3927], ["Ga", 0.3333, 0.1667, 0.3927], ["Ga", 0.5, 0.5, 0.3927], ["Ga", 0.6667, 0.8333, 0.3927], ["Ga", 0.5, 0.0, 0.3927], ["Ga", 0.6667, 0.3333, 0.3927], ["Ga", 0.8333, 0.6667, 0.3927], ["Ga", 0.8333, 0.1667, 0.3927], ["N", 0.1667, 0.6667, 0.3785], ["N", 0.3333, 1.0, 0.3785], ["N", 0.1667, 0.1667, 0.3785], ["N", 0.3333, 0.5, 0.3785], ["N", 0.5, 0.8333, 0.3785], ["N", 0.5, 0.3333, 0.3785], ["N", 0.6667, 0.6667, 0.3785], ["N", 0.8333, 1.0, 0.3785], ["N", 0.6667, 0.1667, 0.3785], ["N", 0.8333, 0.5, 0.3785], ["N", 0.0, 0.8333, 0.3785], ["N", 1.0, 0.3333, 0.3785], ["H", 0.3333, 1.0, 0.3558], ["H", 0.1667, 0.1667, 0.3558], ["H", 0.3333, 0.5, 0.3558], ["H", 0.5, 0.8333, 0.3558], ["H", 0.6667, 0.6667, 0.3558], ["H", 0.6667, 0.1667, 0.3558], ["H", 0.8333, 0.5, 0.3558], ["H", 0.0, 0.8333, 0.3558], ["H", 1.0, 0.3333, 0.3558], ["Ga", 0.0005, 0.4995, 0.9982], ["Ga", 0.1676, 0.8295, 0.9994], ["Ga", 0.0002, 0.0047, 0.0019], ["Ga", 0.1661, 0.3354, 0.001], ["Ga", 0.334, 0.6667, 0.9999], ["Ga", 0.3287, 0.1636, 0.9995], ["Ga", 0.4939, 0.4959, 0.9977], ["Ga", 0.6622, 0.831, 0.9997], ["Ga", 0.4987, 0.001, 0.9994], ["Ga", 0.6638, 0.3313, 0.0071], ["Ga", 0.8305, 0.6697, 0.0074], ["Ga", 0.8367, 0.1648, 0.9976], ["N", 0.1643, 0.6624, 0.0141], ["N", 0.3312, 0.9994, 0.0142], ["N", 0.1669, 0.1695, 0.0152], ["N", 0.3326, 0.5012, 0.0147], ["N", 0.4987, 0.8352, 0.0145], ["N", 0.497, 0.3307, 0.014], ["N", 0.6606, 0.6613, 0.0149], ["N", 0.8298, 0.9984, 0.0145], ["N", 0.6697, 0.1667, 0.0131], ["N", 0.8333, 0.5011, 0.0133], ["N", 0.0009, 0.8342, 0.0144], ["N", 0.9969, 0.3339, 0.0138], ["Ga", 0.167, 0.6661, 0.0574], ["Ga", 0.3334, 0.0001, 0.0575], ["Ga", 0.1671, 0.1677, 0.0582], ["Ga", 0.3331, 0.5005, 0.0577], ["Ga", 0.4995, 0.8333, 0.0576], ["Ga", 0.4974, 0.3332, 0.0582], ["Ga", 0.6637, 0.666, 0.0585], ["Ga", 0.8325, 0.9999, 0.0576], ["Ga", 0.6672, 0.1641, 0.058], ["Ga", 0.8353, 0.5003, 0.0591], ["Ga", 0.0024, 0.8354, 0.0586], ["Ga", 0.9997, 0.3331, 0.0572], ["N", 0.0, 0.5, 0.0719], ["N", 0.1667, 0.8333, 0.0719], ["N", 0.0, 0.0, 0.0719], ["N", 0.1667, 0.3333, 0.0719], ["N", 0.3333, 0.6667, 0.0719], ["N", 0.3333, 0.1667, 0.0719], ["N", 0.5, 0.5, 0.0719], ["N", 0.6667, 0.8333, 0.0719], ["N", 0.5, 0.0, 0.0719], ["N", 0.6667, 0.3333, 0.0719], ["N", 0.8333, 0.6667, 0.0719], ["N", 0.8333, 0.1667, 0.0719], ["Ga", 0.0, 0.5, 0.1154], ["Ga", 0.1667, 0.8333, 0.1154], ["Ga", 0.0, 0.0, 0.1154], ["Ga", 0.1667, 0.3333, 0.1154], ["Ga", 0.3333, 0.6667, 0.1154], ["Ga", 0.3333, 0.1667, 0.1154], ["Ga", 0.5, 0.5, 0.1154], ["Ga", 0.6667, 0.8333, 0.1154], ["Ga", 0.5, 0.0, 0.1154], ["Ga", 0.6667, 0.3333, 0.1154], ["Ga", 0.8333, 0.6667, 0.1154], ["Ga", 0.8333, 0.1667, 0.1154], ["N", 0.1667, 0.6667, 0.1297], ["N", 0.3333, 1.0, 0.1297], ["N", 0.1667, 0.1667, 0.1297], ["N", 0.3333, 0.5, 0.1297], ["N", 0.5, 0.8333, 0.1297], ["N", 0.5, 0.3333, 0.1297], ["N", 0.6667, 0.6667, 0.1297], ["N", 0.8333, 1.0, 0.1297], ["N", 0.6667, 0.1667, 0.1297], ["N", 0.8333, 0.5, 0.1297], ["N", 0.0, 0.8333, 0.1297], ["N", 1.0, 0.3333, 0.1297], ["Ga", 0.1667, 0.6667, 0.1732], ["Ga", 0.3333, 1.0, 0.1732], ["Ga", 0.1667, 0.1667, 0.1732], ["Ga", 0.3333, 0.5, 0.1732], ["Ga", 0.5, 0.8333, 0.1732], ["Ga", 0.5, 0.3333, 0.1732], ["Ga", 0.6667, 0.6667, 0.1732], ["Ga", 0.8333, 1.0, 0.1732], ["Ga", 0.6667, 0.1667, 0.1732], ["Ga", 0.8333, 0.5, 0.1732], ["Ga", 0.0, 0.8333, 0.1732], ["Ga", 1.0, 0.3333, 0.1732], ["N", 0.0, 0.5, 0.1874], ["N", 0.1667, 0.8333, 0.1874], ["N", 0.0, 0.0, 0.1874], ["N", 0.1667, 0.3333, 0.1874], ["N", 0.3333, 0.6667, 0.1874], ["N", 0.3333, 0.1667, 0.1874], ["N", 0.5, 0.5, 0.1874], ["N", 0.6667, 0.8333, 0.1874], ["N", 0.5, 0.0, 0.1874], ["N", 0.6667, 0.3333, 0.1874], ["N", 0.8333, 0.6667, 0.1874], ["N", 0.8333, 0.1667, 0.1874], ["Ga", 0.0, 0.5, 0.2309], ["Ga", 0.1667, 0.8333, 0.2309], ["Ga", 0.0, 0.0, 0.2309], ["Ga", 0.1667, 0.3333, 0.2309], ["Ga", 0.3333, 0.6667, 0.2309], ["Ga", 0.3333, 0.1667, 0.2309], ["Ga", 0.5, 0.5, 0.2309], ["Ga", 0.6667, 0.8333, 0.2309], ["Ga", 0.5, 0.0, 0.2309], ["Ga", 0.6667, 0.3333, 0.2309], ["Ga", 0.8333, 0.6667, 0.2309], ["Ga", 0.8333, 0.1667, 0.2309], ["N", 0.1667, 0.6667, 0.2451], ["N", 0.3333, 1.0, 0.2451], ["N", 0.1667, 0.1667, 0.2451], ["N", 0.3333, 0.5, 0.2451], ["N", 0.5, 0.8333, 0.2451], ["N", 0.5, 0.3333, 0.2451], ["N", 0.6667, 0.6667, 0.2451], ["N", 0.8333, 1.0, 0.2451], ["N", 0.6667, 0.1667, 0.2451], ["N", 0.8333, 0.5, 0.2451], ["N", 0.0, 0.8333, 0.2451], ["N", 1.0, 0.3333, 0.2451], ["H", 0.3333, 1.0, 0.2678], ["H", 0.1667, 0.1667, 0.2678], ["H", 0.3333, 0.5, 0.2678], ["H", 0.5, 0.8333, 0.2678], ["H", 0.6667, 0.6667, 0.2678], ["H", 0.6667, 0.1667, 0.2678], ["H", 0.8333, 0.5, 0.2678], ["H", 0.0, 0.8333, 0.2678], ["H", 1.0, 0.3333, 0.2678], ["O", 0.8632, 0.169, 0.9571], ["N", 0.168, 0.8129, 0.9578], ["Zr", 0.1967, 0.9939, 0.8683], ["Sc", 0.878, 0.5305, 0.6944], ["O", 0.3549, 0.0214, 0.7843], ["N", 0.6256, 0.9689, 0.8473], ["Zr", 0.3482, 0.3912, 0.7559], ["Zr", 0.4621, 0.0074, 0.8231], ["Zr", 0.5974, 0.5514, 0.8104], ["Zr", 0.222, 0.216, 0.6925], ["Sc", 0.8181, 0.7065, 0.8838], ["O", 0.3517, 0.6187, 0.8581], ["Zr", 0.7041, 0.9956, 0.6915], ["O", 0.0172, 0.7532, 0.7264], ["O", 0.1374, 0.3191, 0.9026], ["N", 0.6572, 0.8043, 0.959], ["N", 0.4608, 0.4737, 0.9572], ["N", 0.8345, 0.653, 0.8002], ["O", 0.0072, 0.0121, 0.961], ["O", 0.988, 0.8461, 0.8622], ["O", 0.432, 0.7762, 0.9021], ["Zr", 0.5622, 0.7628, 0.8627], ["O", 0.1054, 0.0557, 0.7209], ["O", 0.7818, 0.4091, 0.7752], ["Sc", 0.2376, 0.7084, 0.8745], ["Sc", 0.6151, 0.3825, 0.7516], ["Zr", 0.8175, 0.1114, 0.8673], ["O", 0.0927, 0.5459, 0.901], ["O", 0.2156, 0.1175, 0.9032], ["N", 0.7274, 0.5455, 0.7195], ["O", 0.1932, 0.4433, 0.8251], ["N", 0.177, 0.3468, 0.665], ["O", 0.3018, 0.1573, 0.9589], ["Zr", 0.3307, 0.8402, 0.6921], ["Zr", 0.7148, 0.9819, 0.801], ["Zr", 0.989, 0.3132, 0.6901], ["O", 0.4955, 0.5285, 0.6633], ["O", 0.6786, 0.8399, 0.6639], ["N", 0.2116, 0.8502, 0.8998], ["Zr", 0.9284, 0.0244, 0.7445], ["Zr", 0.6743, 0.6565, 0.6894], ["Sc", 0.9335, 0.4443, 0.8718], ["N", 0.5903, 0.5838, 0.7648], ["O", 0.0531, 0.0384, 0.6645], ["O", 0.7366, 0.8575, 0.7703], ["O", 0.051, 0.5883, 0.8407], ["O", 0.8261, 0.1624, 0.6625], ["N", 0.8617, 0.1369, 0.7186], ["Zr", 0.9976, 0.3301, 0.932], ["Zr", 0.2766, 0.4013, 0.8647], ["O", 0.4841, 0.8582, 0.7824], ["O", 0.3179, 0.8144, 0.8349], ["Zr", 0.0405, 0.2483, 0.8106], ["N", 0.8155, 0.8454, 0.7151], ["N", 0.9312, 0.7931, 0.9245], ["O", 0.1473, 0.9841, 0.8193], ["O", 0.4933, 0.6195, 0.7146], ["Zr", 0.9575, 0.5548, 0.8003], ["Zr", 0.5204, 0.7259, 0.754], ["O", 0.7081, 0.7103, 0.8463], ["Zr", 0.8328, 0.9097, 0.9346], ["N", 0.1412, 0.6893, 0.778], ["N", 0.3949, 0.1113, 0.8469], ["N", 0.8593, 0.6903, 0.6668], ["Zr", 0.1447, 0.5281, 0.7456], ["Zr", 0.0053, 0.866, 0.6908], ["Zr", 0.5285, 0.2166, 0.6917], ["O", 0.5183, 0.0256, 0.6697], ["O", 0.3504, 0.6835, 0.9582], ["O", 0.1681, 0.2108, 0.8435], ["O", 0.3545, 0.7093, 0.6603], ["Zr", 0.4996, 0.6487, 0.9338], ["Zr", 0.8091, 0.7044, 0.7539], ["O", 0.8564, 0.552, 0.8921], ["O", 0.4934, 0.009, 0.9587], ["O", 0.4154, 0.2981, 0.7189], ["O", 0.0092, 0.4001, 0.7825], ["Zr", 0.3075, 0.6441, 0.8105], ["N", 0.1927, 0.3724, 0.7213], ["N", 0.8879, 0.1325, 0.7779], ["O", 0.9939, 0.9, 0.771], ["O", 0.3524, 0.1784, 0.6652], ["O", 0.1594, 0.3401, 0.9596], ["N", 0.3281, 0.5613, 0.77], ["O", 0.3161, 0.9544, 0.7272], ["O", 0.8885, 0.0307, 0.8298], ["Zr", 0.8257, 0.2641, 0.7551], ["O", 0.9817, 0.491, 0.9563], ["O", 0.6421, 0.116, 0.7902], ["N", 0.2669, 0.6654, 0.7144], ["O", 0.437, 0.4084, 0.8398], ["O", 0.85, 0.2686, 0.8978], ["Sc", 0.4957, 0.0207, 0.7537], ["O", 0.4073, 0.4715, 0.9011], ["Zr", 0.2959, 0.3139, 0.9328], ["Zr", 0.3233, 0.2046, 0.815], ["Sc", 0.9405, 0.8667, 0.8204], ["O", 0.6811, 0.3561, 0.6668], ["O", 0.5168, 0.6911, 0.8155], ["Zr", 0.1653, 0.8763, 0.7629], ["O", 0.9853, 0.4727, 0.6641], ["O", 0.1933, 0.2419, 0.7825], ["O", 0.6614, 0.742, 0.9011], ["O", 0.913, 0.2853, 0.8408], ["O", 0.8643, 0.0193, 0.8976], ["O", 0.1736, 0.8441, 0.6676], ["N", 0.948, 0.4218, 0.7227], ["Sc", 0.1461, 0.9764, 0.9376], ["Zr", 0.0185, 0.6654, 0.9264], ["N", 0.4745, 0.339, 0.7859], ["Zr", 0.3575, 0.8513, 0.9361], ["Zr", 0.3268, 0.545, 0.687], ["N", 0.6224, 0.208, 0.7302], ["O", 0.5435, 0.902, 0.722]]}, "structure_after_r2scan": {"lattice_angstrom": [[9.567, 5.524, 0.0], [-9.567, 5.524, 0.0], [0.0, 0.0, 44.993]], "sites_fractional": [["Ga", 0.0011, 0.4981, 0.6239], ["Ga", 0.1675, 0.8345, 0.6251], ["Ga", 0.0089, 0.0083, 0.6237], ["Ga", 0.1699, 0.3363, 0.6234], ["Ga", 0.3386, 0.6747, 0.6201], ["Ga", 0.3366, 0.1691, 0.6232], ["Ga", 0.5004, 0.5041, 0.6226], ["Ga", 0.671, 0.8353, 0.6231], ["Ga", 0.5052, 0.0061, 0.6253], ["Ga", 0.673, 0.3412, 0.6245], ["Ga", 0.84, 0.6718, 0.6248], ["Ga", 0.8348, 0.1688, 0.6217], ["N", 0.1658, 0.6685, 0.6096], ["N", 0.3365, 0.0005, 0.6106], ["N", 0.1736, 0.1718, 0.6085], ["N", 0.3351, 0.505, 0.6082], ["N", 0.5082, 0.8436, 0.6089], ["N", 0.5039, 0.3371, 0.6099], ["N", 0.6713, 0.6692, 0.6093], ["N", 0.8389, 0.0024, 0.6094], ["N", 0.6673, 0.1716, 0.6097], ["N", 0.8374, 0.5042, 0.6095], ["N", 0.0055, 0.8391, 0.6097], ["N", 0.0021, 0.3338, 0.6084], ["Ga", 0.1654, 0.6668, 0.5661], ["Ga", 0.3337, 0.9996, 0.5666], ["Ga", 0.1675, 0.1674, 0.5657], ["Ga", 0.3332, 0.4999, 0.5654], ["Ga", 0.502, 0.8358, 0.5657], ["Ga", 0.5007, 0.3339, 0.5663], ["Ga", 0.6678, 0.667, 0.5661], ["Ga", 0.8345, 0.0001, 0.566], ["Ga", 0.6661, 0.1673, 0.5662], ["Ga", 0.8337, 0.5007, 0.5663], ["Ga", 0.0008, 0.8341, 0.5664], ["Ga", 0.0007, 0.3338, 0.5657], ["N", 0.0, 0.5, 0.5517], ["N", 0.1667, 0.8333, 0.5517], ["N", 0.0, 0.0, 0.5517], ["N", 0.1667, 0.3333, 0.5517], ["N", 0.3333, 0.6667, 0.5517], ["N", 0.3333, 0.1667, 0.5517], ["N", 0.5, 0.5, 0.5517], ["N", 0.6667, 0.8333, 0.5517], ["N", 0.5, 0.0, 0.5517], ["N", 0.6667, 0.3333, 0.5517], ["N", 0.8333, 0.6667, 0.5517], ["N", 0.8333, 0.1667, 0.5517], ["Ga", 0.0, 0.5, 0.5082], ["Ga", 0.1667, 0.8333, 0.5082], ["Ga", 0.0, 0.0, 0.5082], ["Ga", 0.1667, 0.3333, 0.5082], ["Ga", 0.3333, 0.6667, 0.5082], ["Ga", 0.3333, 0.1667, 0.5082], ["Ga", 0.5, 0.5, 0.5082], ["Ga", 0.6667, 0.8333, 0.5082], ["Ga", 0.5, 0.0, 0.5082], ["Ga", 0.6667, 0.3333, 0.5082], ["Ga", 0.8333, 0.6667, 0.5082], ["Ga", 0.8333, 0.1667, 0.5082], ["N", 0.1667, 0.6667, 0.4939], ["N", 0.3333, 1.0, 0.4939], ["N", 0.1667, 0.1667, 0.4939], ["N", 0.3333, 0.5, 0.4939], ["N", 0.5, 0.8333, 0.4939], ["N", 0.5, 0.3333, 0.4939], ["N", 0.6667, 0.6667, 0.4939], ["N", 0.8333, 1.0, 0.4939], ["N", 0.6667, 0.1667, 0.4939], ["N", 0.8333, 0.5, 0.4939], ["N", 0.0, 0.8333, 0.4939], ["N", 1.0, 0.3333, 0.4939], ["Ga", 0.1667, 0.6667, 0.4504], ["Ga", 0.3333, 1.0, 0.4504], ["Ga", 0.1667, 0.1667, 0.4504], ["Ga", 0.3333, 0.5, 0.4504], ["Ga", 0.5, 0.8333, 0.4504], ["Ga", 0.5, 0.3333, 0.4504], ["Ga", 0.6667, 0.6667, 0.4504], ["Ga", 0.8333, 1.0, 0.4504], ["Ga", 0.6667, 0.1667, 0.4504], ["Ga", 0.8333, 0.5, 0.4504], ["Ga", 0.0, 0.8333, 0.4504], ["Ga", 1.0, 0.3333, 0.4504], ["N", 0.0, 0.5, 0.4362], ["N", 0.1667, 0.8333, 0.4362], ["N", 0.0, 0.0, 0.4362], ["N", 0.1667, 0.3333, 0.4362], ["N", 0.3333, 0.6667, 0.4362], ["N", 0.3333, 0.1667, 0.4362], ["N", 0.5, 0.5, 0.4362], ["N", 0.6667, 0.8333, 0.4362], ["N", 0.5, 0.0, 0.4362], ["N", 0.6667, 0.3333, 0.4362], ["N", 0.8333, 0.6667, 0.4362], ["N", 0.8333, 0.1667, 0.4362], ["Ga", 0.0, 0.5, 0.3927], ["Ga", 0.1667, 0.8333, 0.3927], ["Ga", 0.0, 0.0, 0.3927], ["Ga", 0.1667, 0.3333, 0.3927], ["Ga", 0.3333, 0.6667, 0.3927], ["Ga", 0.3333, 0.1667, 0.3927], ["Ga", 0.5, 0.5, 0.3927], ["Ga", 0.6667, 0.8333, 0.3927], ["Ga", 0.5, 0.0, 0.3927], ["Ga", 0.6667, 0.3333, 0.3927], ["Ga", 0.8333, 0.6667, 0.3927], ["Ga", 0.8333, 0.1667, 0.3927], ["N", 0.1667, 0.6667, 0.3785], ["N", 0.3333, 1.0, 0.3785], ["N", 0.1667, 0.1667, 0.3785], ["N", 0.3333, 0.5, 0.3785], ["N", 0.5, 0.8333, 0.3785], ["N", 0.5, 0.3333, 0.3785], ["N", 0.6667, 0.6667, 0.3785], ["N", 0.8333, 1.0, 0.3785], ["N", 0.6667, 0.1667, 0.3785], ["N", 0.8333, 0.5, 0.3785], ["N", 0.0, 0.8333, 0.3785], ["N", 1.0, 0.3333, 0.3785], ["H", 0.3333, 1.0, 0.3558], ["H", 0.1667, 0.1667, 0.3558], ["H", 0.3333, 0.5, 0.3558], ["H", 0.5, 0.8333, 0.3558], ["H", 0.6667, 0.6667, 0.3558], ["H", 0.6667, 0.1667, 0.3558], ["H", 0.8333, 0.5, 0.3558], ["H", 0.0, 0.8333, 0.3558], ["H", 1.0, 0.3333, 0.3558], ["Ga", 0.0006, 0.498, 0.998], ["Ga", 0.1673, 0.828, 0.9989], ["Ga", 0.9996, 0.0038, 0.0011], ["Ga", 0.1658, 0.334, 0.0004], ["Ga", 0.3332, 0.6653, 0.9998], ["Ga", 0.3276, 0.1616, 0.9991], ["Ga", 0.4932, 0.4944, 0.9973], ["Ga", 0.6617, 0.8303, 0.9993], ["Ga", 0.4973, 0.9991, 0.9991], ["Ga", 0.6634, 0.3303, 0.0064], ["Ga", 0.8302, 0.6695, 0.0061], ["Ga", 0.8361, 0.1641, 0.9974], ["N", 0.1639, 0.6609, 0.0142], ["N", 0.3308, 0.9982, 0.0144], ["N", 0.166, 0.1682, 0.0151], ["N", 0.332, 0.4999, 0.0147], ["N", 0.4977, 0.8339, 0.0146], ["N", 0.4963, 0.3288, 0.014], ["N", 0.6603, 0.66, 0.0148], ["N", 0.8299, 0.9978, 0.0144], ["N", 0.6686, 0.1654, 0.0132], ["N", 0.8329, 0.5004, 0.0133], ["N", 0.0006, 0.8337, 0.0143], ["N", 0.9971, 0.3328, 0.0139], ["Ga", 0.167, 0.6659, 0.0572], ["Ga", 0.3332, 0.0, 0.0572], ["Ga", 0.1669, 0.1675, 0.0578], ["Ga", 0.3328, 0.5003, 0.0574], ["Ga", 0.4994, 0.8332, 0.0573], ["Ga", 0.4973, 0.333, 0.0578], ["Ga", 0.6639, 0.6658, 0.058], ["Ga", 0.8326, 0.9999, 0.0573], ["Ga", 0.6671, 0.164, 0.0576], ["Ga", 0.8352, 0.5004, 0.0585], ["Ga", 0.0022, 0.8353, 0.0581], ["Ga", 0.9999, 0.3331, 0.057], ["N", 0.0, 0.5, 0.0719], ["N", 0.1667, 0.8333, 0.0719], ["N", 0.0, 0.0, 0.0719], ["N", 0.1667, 0.3333, 0.0719], ["N", 0.3333, 0.6667, 0.0719], ["N", 0.3333, 0.1667, 0.0719], ["N", 0.5, 0.5, 0.0719], ["N", 0.6667, 0.8333, 0.0719], ["N", 0.5, 0.0, 0.0719], ["N", 0.6667, 0.3333, 0.0719], ["N", 0.8333, 0.6667, 0.0719], ["N", 0.8333, 0.1667, 0.0719], ["Ga", 0.0, 0.5, 0.1154], ["Ga", 0.1667, 0.8333, 0.1154], ["Ga", 0.0, 0.0, 0.1154], ["Ga", 0.1667, 0.3333, 0.1154], ["Ga", 0.3333, 0.6667, 0.1154], ["Ga", 0.3333, 0.1667, 0.1154], ["Ga", 0.5, 0.5, 0.1154], ["Ga", 0.6667, 0.8333, 0.1154], ["Ga", 0.5, 0.0, 0.1154], ["Ga", 0.6667, 0.3333, 0.1154], ["Ga", 0.8333, 0.6667, 0.1154], ["Ga", 0.8333, 0.1667, 0.1154], ["N", 0.1667, 0.6667, 0.1297], ["N", 0.3333, 1.0, 0.1297], ["N", 0.1667, 0.1667, 0.1297], ["N", 0.3333, 0.5, 0.1297], ["N", 0.5, 0.8333, 0.1297], ["N", 0.5, 0.3333, 0.1297], ["N", 0.6667, 0.6667, 0.1297], ["N", 0.8333, 1.0, 0.1297], ["N", 0.6667, 0.1667, 0.1297], ["N", 0.8333, 0.5, 0.1297], ["N", 0.0, 0.8333, 0.1297], ["N", 1.0, 0.3333, 0.1297], ["Ga", 0.1667, 0.6667, 0.1732], ["Ga", 0.3333, 1.0, 0.1732], ["Ga", 0.1667, 0.1667, 0.1732], ["Ga", 0.3333, 0.5, 0.1732], ["Ga", 0.5, 0.8333, 0.1732], ["Ga", 0.5, 0.3333, 0.1732], ["Ga", 0.6667, 0.6667, 0.1732], ["Ga", 0.8333, 1.0, 0.1732], ["Ga", 0.6667, 0.1667, 0.1732], ["Ga", 0.8333, 0.5, 0.1732], ["Ga", 0.0, 0.8333, 0.1732], ["Ga", 1.0, 0.3333, 0.1732], ["N", 0.0, 0.5, 0.1874], ["N", 0.1667, 0.8333, 0.1874], ["N", 0.0, 0.0, 0.1874], ["N", 0.1667, 0.3333, 0.1874], ["N", 0.3333, 0.6667, 0.1874], ["N", 0.3333, 0.1667, 0.1874], ["N", 0.5, 0.5, 0.1874], ["N", 0.6667, 0.8333, 0.1874], ["N", 0.5, 0.0, 0.1874], ["N", 0.6667, 0.3333, 0.1874], ["N", 0.8333, 0.6667, 0.1874], ["N", 0.8333, 0.1667, 0.1874], ["Ga", 0.0, 0.5, 0.2309], ["Ga", 0.1667, 0.8333, 0.2309], ["Ga", 0.0, 0.0, 0.2309], ["Ga", 0.1667, 0.3333, 0.2309], ["Ga", 0.3333, 0.6667, 0.2309], ["Ga", 0.3333, 0.1667, 0.2309], ["Ga", 0.5, 0.5, 0.2309], ["Ga", 0.6667, 0.8333, 0.2309], ["Ga", 0.5, 0.0, 0.2309], ["Ga", 0.6667, 0.3333, 0.2309], ["Ga", 0.8333, 0.6667, 0.2309], ["Ga", 0.8333, 0.1667, 0.2309], ["N", 0.1667, 0.6667, 0.2451], ["N", 0.3333, 1.0, 0.2451], ["N", 0.1667, 0.1667, 0.2451], ["N", 0.3333, 0.5, 0.2451], ["N", 0.5, 0.8333, 0.2451], ["N", 0.5, 0.3333, 0.2451], ["N", 0.6667, 0.6667, 0.2451], ["N", 0.8333, 1.0, 0.2451], ["N", 0.6667, 0.1667, 0.2451], ["N", 0.8333, 0.5, 0.2451], ["N", 0.0, 0.8333, 0.2451], ["N", 1.0, 0.3333, 0.2451], ["H", 0.3333, 1.0, 0.2678], ["H", 0.1667, 0.1667, 0.2678], ["H", 0.3333, 0.5, 0.2678], ["H", 0.5, 0.8333, 0.2678], ["H", 0.6667, 0.6667, 0.2678], ["H", 0.6667, 0.1667, 0.2678], ["H", 0.8333, 0.5, 0.2678], ["H", 0.0, 0.8333, 0.2678], ["H", 1.0, 0.3333, 0.2678], ["O", 0.8604, 0.1705, 0.9574], ["N", 0.168, 0.8092, 0.9578], ["Zr", 0.1914, 0.9836, 0.868], ["Sc", 0.8707, 0.5204, 0.6946], ["O", 0.3449, 0.0109, 0.7842], ["N", 0.6175, 0.9579, 0.8473], ["Zr", 0.3419, 0.3827, 0.7561], ["Zr", 0.4536, 0.9979, 0.8227], ["Zr", 0.5926, 0.5437, 0.8106], ["Zr", 0.2154, 0.2044, 0.6926], ["Sc", 0.8114, 0.6944, 0.8843], ["O", 0.3469, 0.6117, 0.858], ["Zr", 0.6962, 0.992, 0.6915], ["O", 0.0089, 0.7407, 0.7262], ["O", 0.1335, 0.3089, 0.9027], ["N", 0.6529, 0.7989, 0.9591], ["N", 0.4591, 0.4667, 0.9571], ["N", 0.825, 0.6415, 0.8008], ["O", 0.0024, 0.0063, 0.9605], ["O", 0.9816, 0.8334, 0.8628], ["O", 0.4279, 0.7674, 0.9023], ["Zr", 0.5576, 0.7544, 0.8632], ["O", 0.0997, 0.0435, 0.7211], ["O", 0.7738, 0.3979, 0.7751], ["Sc", 0.2279, 0.6962, 0.8738], ["Sc", 0.6072, 0.3713, 0.752], ["Zr", 0.8124, 0.1005, 0.8667], ["O", 0.0838, 0.5326, 0.9009], ["O", 0.2142, 0.1092, 0.9031], ["N", 0.7188, 0.5349, 0.7195], ["O", 0.1871, 0.4366, 0.8247], ["N", 0.1723, 0.3384, 0.6652], ["O", 0.2965, 0.15, 0.9591], ["Zr", 0.3253, 0.8301, 0.6921], ["Zr", 0.7047, 0.9695, 0.8008], ["Zr", 0.9836, 0.3047, 0.6904], ["O", 0.4911, 0.5226, 0.663], ["O", 0.6743, 0.8359, 0.6642], ["N", 0.2039, 0.8379, 0.9001], ["Zr", 0.9225, 0.014, 0.745], ["Zr", 0.6695, 0.6494, 0.6894], ["Sc", 0.9229, 0.433, 0.8718], ["N", 0.5828, 0.5712, 0.7647], ["O", 0.048, 0.0292, 0.6645], ["O", 0.7286, 0.8473, 0.7698], ["O", 0.0415, 0.5782, 0.8414], ["O", 0.8195, 0.1572, 0.6625], ["N", 0.8561, 0.1257, 0.7184], ["Zr", 0.9958, 0.3263, 0.9311], ["Zr", 0.2721, 0.3947, 0.864], ["O", 0.4747, 0.847, 0.782], ["O", 0.3083, 0.8052, 0.8349], ["Zr", 0.0333, 0.2408, 0.8102], ["N", 0.8114, 0.8336, 0.7155], ["N", 0.9235, 0.7804, 0.9259], ["O", 0.1391, 0.977, 0.8206], ["O", 0.4878, 0.6104, 0.7146], ["Zr", 0.9495, 0.5437, 0.8005], ["Zr", 0.5137, 0.7172, 0.7537], ["O", 0.702, 0.6994, 0.8473], ["Zr", 0.828, 0.8994, 0.9341], ["N", 0.1319, 0.6795, 0.7781], ["N", 0.3899, 0.1035, 0.8468], ["N", 0.8534, 0.6808, 0.6668], ["Zr", 0.1372, 0.5195, 0.7456], ["Zr", 0.0001, 0.8563, 0.6909], ["Zr", 0.523, 0.211, 0.6915], ["O", 0.5128, 0.0199, 0.6693], ["O", 0.3469, 0.6779, 0.9584], ["O", 0.1599, 0.2047, 0.8434], ["O", 0.3521, 0.702, 0.6605], ["Zr", 0.4952, 0.6413, 0.9339], ["Zr", 0.8017, 0.6931, 0.754], ["O", 0.8498, 0.5413, 0.8932], ["O", 0.4904, 0.0034, 0.9587], ["O", 0.4073, 0.2879, 0.7187], ["O", 0.0017, 0.3898, 0.7824], ["Zr", 0.3051, 0.6379, 0.8102], ["N", 0.185, 0.3625, 0.7212], ["N", 0.8774, 0.121, 0.7779], ["O", 0.9863, 0.8885, 0.7714], ["O", 0.3478, 0.1719, 0.6649], ["O", 0.1573, 0.3352, 0.9595], ["N", 0.3216, 0.5529, 0.7699], ["O", 0.3075, 0.9427, 0.7269], ["O", 0.881, 0.0203, 0.8296], ["Zr", 0.8185, 0.2536, 0.755], ["O", 0.9799, 0.4883, 0.9567], ["O", 0.6309, 0.103, 0.7901], ["N", 0.2561, 0.6522, 0.7137], ["O", 0.4313, 0.4002, 0.8403], ["O", 0.8486, 0.2579, 0.8978], ["Sc", 0.4859, 0.0101, 0.7534], ["O", 0.4008, 0.4653, 0.9015], ["Zr", 0.2912, 0.3057, 0.9322], ["Zr", 0.3142, 0.1953, 0.8152], ["Sc", 0.9331, 0.8569, 0.8213], ["O", 0.6764, 0.3497, 0.6666], ["O", 0.5153, 0.6863, 0.8155], ["Zr", 0.1571, 0.866, 0.7622], ["O", 0.9816, 0.4661, 0.6642], ["O", 0.1838, 0.231, 0.7821], ["O", 0.6567, 0.7315, 0.9022], ["O", 0.9039, 0.2753, 0.8405], ["O", 0.8584, 0.0058, 0.8968], ["O", 0.1696, 0.8365, 0.6673], ["N", 0.941, 0.4115, 0.7228], ["Sc", 0.1424, 0.9684, 0.9372], ["Zr", 0.0154, 0.6569, 0.9262], ["N", 0.4654, 0.3298, 0.7862], ["Zr", 0.3562, 0.8458, 0.9356], ["Zr", 0.3216, 0.5357, 0.6872], ["N", 0.6144, 0.1964, 0.7298], ["O", 0.5324, 0.8906, 0.7215]]}, "definitions": "The barrier for holes is the channel's valence edge less the insulator's, and that for electrons is the insulator's conduction edge less the channel's. By our own rule, the glass's valence edge passes over one filled level for every 20 anions, which in oxides usually puts it 0.2 to 0.7 eV under the highest, and with nitrogen can put it further. Its conduction edge passes over up to as many empty levels that are spread over fewer than ten atoms.", "run_times": ["r²SCAN and HSE06 on the channel's crystal (4 atoms): 11 s on 16 vCPUs (Intel Xeon).", "melt, quench and vibrations of the glass with PET-MAD, 6 runs (106 atoms): 1,430 to 2,281 s each on 4 vCPUs (AMD EPYC, Intel Xeon).", "r²SCAN relaxation of the glass in the DFT code, 6 runs (106 atoms): 239 to 864 s each on 16 vCPUs (Intel Xeon).", "levels of the glass in the DFT code, once with HSE06 and twice with dielectric-dependent PBE0, 6 runs (106 atoms): 340 to 555 s each on 16 vCPUs (Intel Xeon).", "melt and quench of the insulator on the channel with PET-MAD, 10 runs (282 atoms): 1,358 to 2,262 s each on 16 vCPUs (AMD EPYC).", "r²SCAN relaxation of the stack in the DFT code, 10 runs (372 atoms): 387 to 664 s each on 16 vCPUs (Intel Xeon)."]}